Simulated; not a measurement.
{"formula": "Sr2BiCuO6", "space_group": "C2/m", "property": "spin–orbit splittings at the band edges", "method": {"name": "r²SCAN with spin–orbit coupling", "program": "dft", "known_error": "In our tests on 11 semiconductors with no atom heavier than tellurium, r²SCAN's split-off energies were typically 5% under the measured ones (in Carrier and Wei, arXiv:cond-mat/0403409), while its gaps are usually too narrow, and its spin splittings have had only one test against measurement (Sakano et al., arXiv:1205.3005)."}, "notes": ["The bands, and so the gap, were made self-consistent with spin–orbit coupling, with no atom moved.", "The crystal has an inversion, which with time reversal keeps every level twofold, so no band's spins are split.", "Coordinates of k are in the reciprocal axes of the conventional cell.", "The remaining notes are on the crystal's structure and ground state.", "In our tests on oxides and fluorides of Cu or Ag that is beyond divalent, the gap in r²SCAN was typically 45 to 65% narrower than HSE06's, which may itself be too wide."], "values": {"r²SCAN_gap_without_the_coupling_eV": 0.97, "r²SCAN_gap_with_the_coupling_eV": 0.98, "valence_top_at": "zone-boundary point k = (1, 0, 0)", "conduction_bottom_at": "near k = (0, 0.44, 0.5)", "valence_spin_splitting_meV": 0, "valence_spin_splitting_coefficient_α_eV_Å": 0, "conduction_spin_splitting_meV": 0, "conduction_spin_splitting_coefficient_α_eV_Å": 0}, "structure": {"cell": {"a": 11.239, "b": 5.442, "c": 5.128, "beta": 115.25}, "sites": [["Sr", "4i", 0.2577, 0, 0.7921], ["Bi", "2a", 0, 0, 0], ["Cu", "2d", 0, 0.5, 0.5], ["O", "4i", 0.1963, 0, 0.2717], ["O", "8j", 0.0665, 0.2679, 0.7847]], "relaxed_in": "r²SCAN", "starting_structure": "a calculated one from the Alexandria database"}, "ground_state": {"method": "r²SCAN", "program": "dft", "energy_above_hull_meV_per_atom": 60, "magnetic_order": "none"}, "notes_on_the_results": {"notes": ["Without the coupling, neither edge is a threefold level that lies clear of the other bands, so no split-off energy is given."]}, "run_times": {"this_property": ["r²SCAN+SOC single point with band energies (10 atoms, 120 k-points, with a search for the band edges over many further k-points): 14 s on 16 vCPUs (AMD EPYC)."]}}